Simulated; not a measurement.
{"formula": "CaYAgTe3", "space_group": "Pnma", "property": "lattice thermal conductivity", "of": {"temperature_K": 300}, "method": {"name": "the phonons' Boltzmann equation with three-phonon, four-phonon and isotope scattering, and wave-like tunnelling between branches, on forces from r²SCAN+rVV10", "program": "The DFT code, phono3py 4.13 and FourPhonon 1.3, with our own scripts for the force constants", "known_error": "In our test of r²SCAN near 300 K on 44 crystals that are bonded in three dimensions, it lay typically 13% above single crystals' measured values and 50% above polycrystals', and one in ten was off by a factor of 2."}, "notes": ["The crystal is taken as perfectly ordered, and any mixing of its elements on one kind of site, as in a solid solution, would usually lower the conductivity, and greatly if their masses differ widely.", "The conductivity is a mean over directions, for the perfect lattice as it is at 0 K, whether or not that survives to this temperature.", "The force constants were fitted to the forces in 58 randomly displaced supercells, with Born charges found by perturbation theory with r²SCAN.", "The strongest bonds set the cubic forces' share, which says little of a loosely held atom.", "The carriers' medians are weighted by the heat that each mode carries, and that of the free path needn't be the product of the other two. These medians follow whichever modes still carry the heat, so more scattering can raise them.", "Branches are counted from the lowest at each wavevector.", "The phonons' mesh has 325 wavevectors, and a listed mode's share of the heat is that of all its equivalent wavevectors together. The modes nearest Γ also stand for the longer waves that the mesh misses, so their shares, and those of the lowest frequencies, depend on the mesh.", "Tunnelling between branches is in the conductivity, and is left out of the shares of the heat and of the medians.", "An element's sites are numbered in the order in which the structure lists them.", "Wavevectors q are in the reciprocal axes of the conventional cell.", "The values leave out spin–orbit coupling.", "The remaining notes are on the crystal's structure and ground state.", "r²SCAN+rVV10 puts Cu's and Ag's filled d levels too high, so such a compound's gap is typically 0.6 to 1.1 eV too narrow, and can close.", "With spin–orbit coupling a gap in r²SCAN+rVV10 is usually too narrow, so it needn't be nearer the real one than the gap without."], "caution": "The crystal's structure or ground state is in some doubt; see the notes after the results.", "values": {"conductivity_W_per_m_K": 1.3, "conductivity_by_axis_W_per_m_K": {"a": 1.0, "b": 1.8, "c": 1.2}, "isotopically_pure_conductivity_W_per_m_K": 1.3, "conductivity_in_100_nm_grains_W_per_m_K": 0.92, "conductivity_by_axis_within_one_100_nm_grain_W_per_m_K": {"a": 0.59, "b": 1.4, "c": 0.75}, "frequency_below_which_heat_is_carried_in_100_nm_grains_cm-1": {"50%": 31, "90%": 110}, "percent_of_heat_by_the_lowest_three_branches_in_100_nm_grains": 48, "lattice_thermal_diffusivity_mm2_per_s": 0.98, "isochoric_heat_capacity_MJ_per_m3_K": 1.36, "heat_carriers": {"median_free_path_nm": 41, "median_speed_km_per_s": 1.7, "median_lifetime_ps": 21, "percent_of_heat_capacity_that_carries_half_the_heat": 0.51}, "frequency_below_which_heat_is_carried_cm-1": {"50%": 25, "90%": 94}, "percent_of_heat_by_frequency_cm-1": {"0 to 20": 36, "20 to 40": 40, "40 to 60": 9, "60 to 80": 3, "80 to 100": 3, "100 to 120": 3, "120 to 140": 1, "over 140": 4}, "percent_of_heat_by_branch": {"1": 23, "2": 17, "3": 19, "4": 12, "5": 4, "6": 2, "7 to 72": 22}, "modes_that_carry_the_most_heat": [{"branch": 3, "at": "q = (1/5, 0, 0)", "equivalent_wavevectors": 2, "frequency_cm-1": 15, "speed_km_per_s": 3.2, "lifetime_ps": 120, "percent_of_heat": 5.4}, {"branch": 3, "at": "q = (0, 0, 1/5)", "equivalent_wavevectors": 2, "frequency_cm-1": 18, "speed_km_per_s": 3.1, "lifetime_ps": 68, "percent_of_heat": 3.9}, {"branch": 1, "at": "q = (1/5, 0, 1/5)", "equivalent_wavevectors": 4, "frequency_cm-1": 13, "speed_km_per_s": 1.8, "lifetime_ps": 130, "percent_of_heat": 3.8}, {"branch": 4, "at": "q = (0, 1/13, 0)", "equivalent_wavevectors": 2, "frequency_cm-1": 23, "speed_km_per_s": 3.5, "lifetime_ps": 44, "percent_of_heat": 3.5}, {"branch": 3, "at": "q = (1/5, 0, 1/5)", "equivalent_wavevectors": 4, "frequency_cm-1": 22, "speed_km_per_s": 2.7, "lifetime_ps": 42, "percent_of_heat": 2.9}, {"branch": 2, "at": "q = (1/5, 1/13, 0)", "equivalent_wavevectors": 4, "frequency_cm-1": 16, "speed_km_per_s": 1.9, "lifetime_ps": 73, "percent_of_heat": 2.8}, {"branch": 2, "at": "q = (1/5, 1/13, 1/5)", "equivalent_wavevectors": 8, "frequency_cm-1": 18, "speed_km_per_s": 1.9, "lifetime_ps": 38, "percent_of_heat": 2.3}, {"branch": 2, "at": "q = (0, 1/13, 1/5)", "equivalent_wavevectors": 4, "frequency_cm-1": 16, "speed_km_per_s": 1.9, "lifetime_ps": 61, "percent_of_heat": 2.2}], "heat_capacity_weighted_anharmonic_linewidth_percent_of_frequency": 3.5, "cubic_forces_at_classical_thermal_displacements_percent_of_harmonic": 22, "four_phonon_percent_of_heat_carrying_phonons_scattering": 7, "tunnelling_percent_of_conductivity": 13}, "structure": {"cell": {"a": 14.267, "b": 4.287, "c": 11.607}, "sites": [["Ag", "4c", 0.0043, 0.25, 0.0838], ["Ca", "4c", 0.2826, 0.25, 0.554], ["Y", "4c", 0.4919, 0.25, 0.826], ["Te", "4c", 0.1257, 0.25, 0.8797], ["Te", "4c", 0.1482, 0.25, 0.2485], ["Te", "4c", 0.3848, 0.25, 0.0592]], "relaxed_in": "r²SCAN+rVV10", "starting_structure": "a calculated one from the Open Quantum Materials Database"}, "ground_state": {"method": "r²SCAN+rVV10", "program": "dft", "energy_above_hull_meV_per_atom": 1, "magnetic_order": "none"}, "notes_on_the_results": {"notes": ["The conductivity would be 7% higher without four-phonon scattering, and unchanged in the relaxation-time approximation.", "Our own correction for the longest sound waves, which phono3py's mesh samples poorly, gives 14% of the conductivity.", "The grains' walls are taken to scatter every phonon. The conductivity in grains includes 0.17 W/(m K) of tunnelling, which was calculated again with the walls' scattering added to the modes' widths. The values by axis within one grain include tunnelling.", "Tunnelling isn't calculated again for the mean values without four-phonon scattering and with one isotope of each element, but is held at 0.17 W/(m K).", "By the fitted force constants, the lowest optical mode at Γ is 17 cm⁻¹, moving the atoms mostly along c, with 59% of its kinetic energy on Te (22% on Te1 and 21% on Te2), 20% on Ag and 14% on Y; and the lowest mode of the waves that double the cell, at q = (1/2, 0, 0), is 13 cm⁻¹, moving the atoms mostly along c, with 60% of its kinetic energy on Te (21% on Te1 and 21% on Te2), 19% on Ag and 14% on Y. Under 40 cm⁻¹ the fit can be off by tens of cm⁻¹, and can hide a weak instability. A mode can be low because its atoms are heavy, so these shares needn't show which atom is held most loosely.", "A separate calculation of its harmonic spectrum, by frozen waves, found no imaginary mode at its own wavevectors.", "The remaining notes are on the crystal's structure and ground state.", "The ground state's band edges weren't searched for again with spin–orbit coupling, so its gap with that may be too wide."]}, "run_times": {"this_property": ["Drawing of randomly displaced supercells: 2 s on 4 vCPUs (Intel Xeon).", "r²SCAN+rVV10 single point, 62 runs: from 21 s (96 atoms, 2 k-points) to 3.8 min (120 atoms, 4 k-points) on 16 vCPUs (Intel Xeon), summing to 67 min.", "r²SCAN DFPT permittivity and Born charges with their ground state (24 atoms, 40 k-points, further k-points of its own for the field's response): 2.9 min on 16 vCPUs (Intel Xeon).", "phono3py and FourPhonon, phonon Boltzmann transport with three-phonon scattering and randomly sampled four-phonon processes, after a fit of force constants to given forces (24 atoms, 325 three-phonon q-points): 6.5 min on 16 vCPUs (Intel Xeon).", "Together these used 20 vCPU-hours."]}}